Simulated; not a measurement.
{"formula": "Cs2ThPu3O12", "space_group": "C2/m", "property": "effective masses", "method": {"name": "r²SCAN without spin–orbit coupling or phonons, as the bare bands' conductivity masses, averaged over each edge's carriers at 300 K", "program": "The DFT code and BoltzTraP2 26.3.1"}, "notes": ["A carrier's mass is the harmonic mean over directions.", "The distance to the next band is the least at one k-point, among the states within 0.1 eV of the edge.", "A density-of-states mass is that of one band with both spins which would hold as many carriers.", "The moments are held in their order, which a real crystal may have lost at 300 K. Another order, even of nearly the same energy, can halve or double a heavy mass.", "Values are capped at 50 mₑ. A heavier mass is only rough, and the interpolation's noise can make it far too light.", "In reality an actinide's 5f bands are much changed by spin–orbit coupling and by correlation, which are left out, so the figures for any edge that is made of them are only a rough guide.", "Coordinates of k are in the reciprocal axes of the conventional cell.", "The remaining notes are on the crystal's structure and ground state.", "A partly filled 5f shell has several states in r²SCAN, and a calculation can end in one that is up to 0.1 eV per atom above the lowest, with another gap and another ranking of the magnetic orders. An order of the 5f electrons can distort a crystal far more here than it really does: in our tests it strained a cubic one by 3.5%.", "r²SCAN puts the filled 5f levels of plutonium too high and the empty ones too low, so the real gap may be much wider than r²SCAN's, as it was by 1.5 to 2 eV in our tests of three dioxides.", "r²SCAN can choose the wrong magnetic order, or give one to a crystal that really has none."], "caution": "Some of these results are doubtful; see the notes after them.", "values": {"electron_mass_mₑ": 4.6, "electron_masses_by_direction_mₑ": {"along b": 2.5, "at 3° from the normal to the ab plane": 4.6, "at 3° from a": 33}, "electron_density_of_states_mass_mₑ": 3.1, "effective_density_of_conduction_states_at_300_K_per_cm3": 1.4e+20, "conduction_bottom_at": "zone-boundary point k = (1, 0, −0.5)", "distance_to_the_next_conduction_band_of_its_spin_eV": 0.12, "distance_to_the_conduction_bottom_of_the_other_spin_eV": 0.58, "hole_mass_mₑ": 18, "hole_masses_by_direction_mₑ": {"along c": 9.2, "along b": 17, "normal to the bc plane": "over 50"}, "hole_density_of_states_mass_mₑ": 9.3, "effective_density_of_valence_states_at_300_K_per_cm3": 7.1e+20, "valence_top_at": "zone-boundary point k = (0.5, 0.5, 0)", "distance_to_the_next_valence_band_of_its_spin_eV": 0.3, "distance_to_the_valence_top_of_the_other_spin_eV": 0.94}, "structure": {"cell": {"a": 12.497, "b": 7.875, "c": 7.95, "beta": 123.74}, "sites": [["Cs", "4i", 0.3708, 0, 0.6139], ["Th", "2a", 0, 0, 0], ["Pu", "2c", 0, 0, 0.5], ["Pu", "4e", 0.25, 0.25, 0], ["O", "4i", 0.0777, 0, 0.3213], ["O", "4i", 0.2186, 0, 0.0831], ["O", "8j", 0.1018, 0.2914, 0.9895], ["O", "8j", 0.1306, 0.1814, 0.6782]], "relaxed_in": "r²SCAN", "starting_structure": "a calculated one from the Alexandria database"}, "ground_state": {"method": "r²SCAN", "program": "dft", "energy_above_hull_meV_per_atom": 60, "magnetic_order": "ferromagnetic", "kind_of_order_is_decided_in_this_method": false}, "notes_on_the_results": {"notes": ["Holes, whose edge lies at the zone-boundary point k = (0.5, 0.5, 0): 9.22 mₑ along c, 17.4 along b and 190 normal to the bc plane, with a harmonic mean of 17.5. Their density-of-states mass, that of one band with both spins which would hold as many carriers as all their valleys do, is 9.29 mₑ. At the edge's own wavevector, the next band of its spin lies 0.48 eV lower. Among the states within 0.1 eV of the edge, that vertical distance falls to about 0.30 eV. The other spin's edge lies about 0.94 eV lower.", "HSE06 puts the valence top at Γ, so the holes' masses may differ from these.", "The gap of these bands, 0.60 eV, is well under HSE06's, 2.18, so their edges may be other states than the real ones, or have other shapes.", "The remaining notes are on the crystal's structure and ground state.", "The crystal's relaxation began in space group R-3m with 18 atoms in the primitive cell, and didn't keep that symmetry.", "The ground state's moments on plutonium are the spins alone, without the orbital moments that spin–orbit coupling brings. The real moments on plutonium, and their order, may be quite different, or they may vanish.", "The magnetic order is undecided, since an order that lay near or below parallel spins in rougher runs has no final run on this structure."], "on_the_method": {"known_error": "We have no test on magnets or on bands as narrow as its electrons' and holes', whose masses depend strongly on the functional, and whose real carriers often hop as small polarons."}}, "run_times": {"this_property": ["r²SCAN single point with band energies, 4 runs (18 atoms, 5×5×5 k-mesh, spin-polarised): from 75 s (bands at 55 k-points) to 3.7 min (bands at 297 k-points) on 16 vCPUs (Intel Xeon), summing to 10 min.", "BoltzTraP2, band interpolation and Boltzmann transport (18 atoms, 7 bands, 312 irreducible k-points): 4 s on 4 vCPUs (AMD EPYC).", "Together these used 2.7 vCPU-hours."]}}